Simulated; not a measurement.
{"title": "HBr splitting its H–Br bond, from starts over Zn and S, on bare zinc-blende ZnS(110)", "sort": "an etchant's dissociation", "process": "chemical etching, by neutral molecules or atoms in a vacuum, with no ions, light or solvent", "equation": "the surface + HBr(g) → Br (on 1 Zn) + H (on 1 S)", "notation": "A star marks an atom that is bound to the rest of the solid, a dot a dangling bond, and (g) one molecule or atom in the gas.", "surface": "bare zinc-blende ZnS(110).", "molecules": ["HBr, hydrogen bromide"], "series": [{"series": "A molecule parts over two of the surface's atoms (the proton's relay: none; the surface: bare zinc-blende ZnS(110); the atoms to which its halves are drawn: Zn and S)", "what_changes": "the etchant", "here": "HBr"}, {"series": "A molecule parts over two of the surface's atoms (the etchant: HBr; the proton's relay: none; the atoms to which its halves are drawn: a cation and S)", "what_changes": "the surface and its site", "here": "bare zinc-blende ZnS(110); Zn and S"}, {"series": "A molecule parts over two of the surface's atoms (the etchant: HBr; the proton's relay: none; the surface: bare zinc-blende ZnS(110); the atoms to which its halves are drawn: Zn and S; the earlier steps' gas: HBr)", "what_changes": "the number of earlier steps on that atom", "here": "0"}], "method": {"slab": "The slab was cut from the bulk crystal, with 5 atomic layers and a bare, relaxed back. The lowest 2 are held. For this record DFT relaxed all but the 24 held atoms of the slab's 60 (Zn₃₀S₃₀), in a periodic cell of 11.39 by 10.74 Å at 90° (1.22 nm²) that is 22.5 Å high.", "dft": "Plane-wave PAW DFT, with a cutoff of 510 eV (around which the plane waves fade out), a 2×2 mesh of k-points shifted from Γ by 0.5 and 0.5 of a step, Gaussian smearing of 0.01 eV and a dipole correction. Each gas is one molecule in a box, at the same cutoff. Structures were converged on r²SCAN+rVV10's own forces, to 0.03 eV/Å unless a doubt says otherwise, by our optimiser, in which a learned potential only chooses the next point. Each energy is then a single point with a search for lower electronic states, magnetic ones included. The values in HSE06-D3(BJ), rev-vdW-DF2, RPBE and ωB97M-V are such single points on r²SCAN+rVV10's structures, and not those methods' own minima or saddles. RPBE has no dispersion term, so can put a state that dispersion binds, as it does a large adsorbed molecule, far too high.", "search": "Paths were searched with the potential PET-MAD (PET-MAD-S 1.6, learned from r²SCAN without spin), with D3(BJ) added. From 4 choices of reacting atoms it relaxed 98 poses with the bonds half made, tried to climb from 4 of them to saddles, and drove the bonds from 10 other starts, and found 13 paths, repeats included. The choices were of these sorts: over two bonded atoms; over two atoms that aren't bonded. 5 of the lowest paths were then tried in DFT. The record gives one that runs downhill from the gas if there is one, and otherwise the lowest, preferring those without side reactions. A lower path, or another reaction altogether, may exist. Any barrier between the gas and the path's start wasn't searched for in DFT. Beside those counts, a second search from 24 new starts, with another learned potential, offered DFT two further paths. DFT also relaxed an adsorbed form that an earlier search had met on this surface, for this step or another. That didn't give this record's adsorbed state.", "zero_point_terms": "They are harmonic, from the vibrations of 10 atoms at and around the reacting bonds, with all the others held.", "warnings": "The optimiser's points go through the program's interface for dynamics, which can warn of a trajectory's energy whenever the search jumps to an unrelated structure. A real change of electronic state at a given structure shows against its single point, and is then listed as a doubt."}, "known_errors": ["This sort of step hasn't been checked against measurements. Where 17 saddles from the same search were set against experiments, mostly for small molecules on silicon and metals, r²SCAN+rVV10's energy from the gas was off by 0.38 eV on average (70% of their mean size), and too low in 16.", "In a random 44 steps with a whole barrier, a harder search from another seed moved that by a mean 0.04 eV (3%), and lowered no highest saddle by over 0.05 eV, but in two it found only a barrier 0.3 or 0.5 eV (5 or 48%) higher. Of eight with a partial or stray path, it lowered one by 1.05 eV (75% of those barriers' mean). Of 11 with no barrier, it gave a saddle in one. ", "Energies are electronic ones, extrapolated to no smearing, with no zero-point, thermal or entropy terms and no spin–orbit coupling. They hold for this slab and coverage, and the slab's size wasn't varied for this case."], "reacting_bonds": {"mechanism_searched": "The molecule's Br is drawn towards Zn, but may end elsewhere. Its H is drawn towards S, but may end elsewhere.", "site_and_mechanism": "over two atoms that aren't bonded", "bonds_to_break": ["Br61–H62"], "pairs_that_the_search_drew_together": ["Zn49–Br61", "S55–H62"]}, "outcome": "No barrier was found along this path. DFT followed it downhill to the reacted state. It starts 0.20 eV below the reactants apart, with the gas's nearest atom 3.2 Å from one of the surface's. The gas can also stay whole, as the adsorbed complex, and the barrier from that is unknown.", "values": [{"quantity": "barrier from the path's start to its end", "definition": "No saddle was found, in r²SCAN+rVV10. The other methods didn't test that.", "eV": {"r²SCAN+rVV10": 0.0}}, {"quantity": "adsorption energy", "definition": "The energy of the adsorbed complex less that of the reactants apart. It's negative where the gas binds, before it reacts. Only places near the reacting sites were searched.", "eV": {"r²SCAN+rVV10": -0.43, "HSE06-D3(BJ)": -0.47, "rev-vdW-DF2": -0.35, "RPBE": 0.05, "ωB97M-V": -0.42}, "agreement": "The slab's 4 methods with dispersion agree on the sign, and span 0.12 eV, or 28% of r²SCAN+rVV10's value. RPBE, without dispersion, has the opposite sign to r²SCAN+rVV10.", "zero_point_term_to_add_eV": {"r²SCAN+rVV10": 0.03}}, {"quantity": "reaction energy", "definition": "The energy of the path's end less that of the reactants apart. It's negative where the step releases energy. The product is the minimum in which this path ends, and may not be the lowest.", "eV": {"r²SCAN+rVV10": -0.67, "HSE06-D3(BJ)": -0.72, "rev-vdW-DF2": -0.59, "RPBE": -0.12, "ωB97M-V": -0.51}, "agreement": "The slab's 4 methods with dispersion agree on the sign, and span 0.21 eV, or 31% of r²SCAN+rVV10's value. RPBE, without dispersion, has the same sign as r²SCAN+rVV10.", "zero_point_term_to_add_eV": {"r²SCAN+rVV10": 0.03}}], "notes": ["A separate search over sites and conformers found no product of this equation alone that lies more than 0.05 eV below this path's."], "states": {"about": "All of these are r²SCAN+rVV10's, unless a key names another method. An atom's number is its place in the cell, and a bonded neighbour is any atom within about 1.3 times the sum of the covalent radii, which at a saddle can be a mere contact. Energies count from the surface before the step, with any arriving gas far away. Stiff vibrations are the harmonic ones above 1300 cm⁻¹, of the atoms around the reacting bonds alone. A slab's gap and edges are those of the whole thin slab at its k-points, surface states and underside included, so they aren't the material's own. Those points omit Γ, so they can overstate even the slab's gap, and serve only to compare states. Where a molecule has no bound empty level, its LUMO is a state of its box. The dipole is the whole cell's, and is positive where its positive end is on top.", "in_order": [{"state": "the surface before the step", "is": "a minimum", "bonded_neighbours_Å": {"Zn49": "S56 2.25, S60 2.25, S43 2.27", "S55": "Zn50 2.25, Zn52 2.25, Zn40 2.31"}, "bader_charges_e": {"Zn49": 0.93, "S55": -0.91}, "gap_eV": {"r²SCAN+rVV10": 3.61, "HSE06-D3(BJ)": 4.31}, "band_edges_from_the_vacuum_eV": {"r²SCAN+rVV10": {"highest_filled": -6.5, "lowest_empty": -2.9}, "HSE06-D3(BJ)": {"highest_filled": -6.94, "lowest_empty": -2.63}}, "dipole_e_Å": 0.0}, {"state": "the arriving gas", "is": "a molecule of HBr", "lengths_Å": {"Br61–H62": 1.42}, "stiff_vibrations_per_cm": [2637], "bonded_neighbours_Å": {"Br61": "H62 1.42", "H62": "Br61 1.42"}, "bader_charges_e": {"Br61": -0.13, "H62": 0.13}, "homo_lumo_gap_eV": {"r²SCAN+rVV10": 6.8, "HSE06-D3(BJ)": 7.31}}, {"state": "the adsorbed complex", "is": "a minimum off the path, the lowest that was found with the gas whole, which may lie at another site", "energy_eV": -0.43, "lengths_Å": {"Br61–H62": 1.43, "Br61–Zn49": 2.79, "H62–Zn49": 3.02}, "stiff_vibrations_per_cm": [2579], "bonded_neighbours_Å": {"Zn49": "S56 2.27, S60 2.27, S43 2.29, Br61 2.79", "Br61": "H62 1.43, Zn49 2.79", "H62": "Br61 1.43"}, "bader_charges_e": {"Zn49": 0.94, "Br61": -0.1, "H62": 0.15, "sum over the atoms from the gas": 0.05}, "gap_eV": {"r²SCAN+rVV10": 3.6, "HSE06-D3(BJ)": 4.3}, "dipole_e_Å": 0.27}, {"state": "the path's start", "is": "no minimum, but the point from which DFT's free relaxation began, as the potential's search placed it", "energy_eV": -0.2, "lengths_Å": {"Br61–H62": 1.42, "Zn49–Br61": 4.08, "S55–H62": 3.24}}, {"state": "the path's end", "is": "a minimum", "energy_eV": -0.67, "lengths_Å": {"Br61–H62": 1.99, "Zn49–Br61": 2.44, "S55–H62": 1.46}, "stiff_vibrations_per_cm": [1551], "bonded_neighbours_Å": {"Zn49": "S56 2.31, S60 2.33, S43 2.38, Br61 2.44", "S55": "H62 1.46, Zn50 2.31, Zn52 2.33, Zn40 2.41", "Br61": "Zn49 2.44", "H62": "S55 1.46"}, "bader_charges_e": {"Zn49": 0.98, "S55": -0.74, "Br61": -0.55, "H62": 0.24, "sum over the atoms from the gas": -0.31}, "gap_eV": {"r²SCAN+rVV10": 3.51, "HSE06-D3(BJ)": 4.21}, "dipole_e_Å": -0.2}]}, "structures": {"about": "Positions in Å of the reacting groups and the atoms that hold them, with the vacuum along +z. The minima and saddles are r²SCAN+rVV10's. The slab is periodic in its plane, so two bonded atoms may be printed a cell apart.", "the path's start": "Zn40 5.69 13.44 11.92; S43 3.80 12.09 11.84; Zn49 3.80 10.40 13.37; Zn50 3.79 15.75 13.31; Zn52 7.59 15.75 13.32; S55 5.69 14.68 13.88; S56 5.70 9.30 13.88; S60 1.90 9.31 13.87; Br61 4.26 12.07 17.06; H62 4.80 13.33 16.68", "the path's end": "Zn40 5.66 13.36 11.74; S43 3.79 12.05 11.84; Zn49 3.90 10.67 13.78; Zn50 3.60 15.82 13.27; Zn52 7.74 15.79 13.31; S55 5.64 14.82 13.65; S56 5.71 9.24 13.86; S60 1.98 9.37 13.89; Br61 4.41 12.27 15.55; H62 5.32 13.75 14.57"}, "run_times": ["search for the step's paths with the learned potential PET-MAD and D3(BJ) (62 atoms): 371 s on 16 vCPUs (AMD EPYC).", "starts for a second search with the learned potential PET-MAD and D3(BJ) (62 atoms): 131 s on 8 vCPUs (AMD EPYC).", "searches for saddles and their ends with a learned potential, and not DFT (62 atoms): 12 s on one shared H100.", "single points on a second search's paths with the learned potential PET-MAD and D3(BJ) (62 atoms): 45 s on 4 vCPUs (AMD EPYC).", "r²SCAN+rVV10 relaxation, with the learned potential PET-MAD choosing the steps, 6 runs (60 to 62 atoms): 28 to 136 s each on 16 vCPUs (AMD EPYC, AMD EPYC 9755, Intel Xeon, Intel Xeon 6975P-C).", "r²SCAN+rVV10 single point, with a search for lower electronic states, 8 runs (60 to 62 atoms): 58 to 205 s each on 16 vCPUs (AMD EPYC, AMD EPYC 9755, Intel Xeon).", "r²SCAN+rVV10 relaxation of a molecule in the DFT code, with the learned potential PET-MAD choosing the steps (2 atoms): 11 s on 8 vCPUs (AMD EPYC).", "r²SCAN+rVV10 single point of a molecule in the DFT code, with a search for lower electronic states (2 atoms): 13 s on 8 vCPUs (AMD EPYC).", "r²SCAN+rVV10 search for saddles and their ends in the DFT code, with the learned potential PET-MAD choosing the steps (62 atoms): 1,142 s on 16 vCPUs (Intel Xeon).", "search for the lowest product with the learned potential PET-MAD and D3(BJ) (62 atoms): 120 s on 16 vCPUs (AMD EPYC).", "rev-vdW-DF2 single point of a molecule in the DFT code, with a search for lower electronic states (2 atoms): 11 s on 8 vCPUs (AMD EPYC).", "RPBE single point of a molecule in the DFT code, with a search for lower electronic states (2 atoms): 6 s on 8 vCPUs (AMD EPYC).", "HSE06-D3(BJ) single point of a molecule in the DFT code, with a search for lower electronic states (2 atoms): 15 s on 8 vCPUs (AMD EPYC).", "ωB97M-V single point of a molecule in the DFT code, with a search for lower electronic states (2 atoms): 37 s on 8 vCPUs (AMD EPYC).", "rev-vdW-DF2 single point, with a search for lower electronic states (60 atoms): 46 s on 16 vCPUs (AMD EPYC).", "RPBE single point, with a search for lower electronic states (60 atoms): 64 s on 16 vCPUs (Intel Xeon).", "HSE06-D3(BJ) single point, with a search for lower electronic states (60 atoms): 224 s on 16 vCPUs (AMD EPYC).", "ωB97M-V single point, with a search for lower electronic states (60 atoms): 1,490 s on 16 vCPUs (AMD EPYC).", "rev-vdW-DF2 single points on 2 structures in the DFT code, with a search for lower electronic states (62 atoms): 170 s on 16 vCPUs (Intel Xeon).", "RPBE single points on 2 structures in the DFT code, with a search for lower electronic states (62 atoms): 156 s on 16 vCPUs (Intel Xeon).", "HSE06-D3(BJ) single points on 2 structures in the DFT code, with a search for lower electronic states (62 atoms): 1,855 s on 16 vCPUs (Intel Xeon).", "ωB97M-V single points on 2 structures in the DFT code, with a search for lower electronic states (62 atoms): 5,447 s on 16 vCPUs (Intel Xeon).", "r²SCAN+rVV10 force constants by finite differences in the DFT code, 3 runs (60 to 62 atoms): 970 to 1,294 s each on 16 vCPUs (Intel Xeon).", "r²SCAN+rVV10 force constants by finite differences in the DFT code (2 atoms): 19 s on 8 vCPUs (AMD EPYC)."]}